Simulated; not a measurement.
{"material": "amorphous Mg₃₆Al₃₅Hf₂₉ oxide", "nominal_atomic_percent": {"Al": 14.2, "Hf": 11.76, "Mg": 14.6, "O": 59.43}, "how_its_cells_were_made": "The learned potential PET-MAD-S 1.6 cooled 6 melts of about 99 atoms (starting temperature 4000 to 4400 K) at 88 to 97 K/ps, with its pressure corrected to DFT's, to 45% of their starting temperature, and then to 300 K in a few ps. VASP, in r²SCAN+rVV10 without spin, then relaxed each glass's atoms and volume at 0 K. Springs kept the hot anions from pairing. So fast a quench leaves more disorder than a real glass has, and the composition may really crystallise or unmix.", "cell": "Number 4 of 6. One cell's values scatter about the glass's.", "atoms_in_the_cell": {"Al": 14, "Hf": 12, "Mg": 14, "O": 59}, "structure": {"method": "A learned potential's quench, last relaxed in r²SCAN+rVV10 by our DFT code.", "cubic_cell_side_angstrom": 10.504, "positions_angstrom": {"Al": [[6.2, 1.58, 8.99], [4.33, 3.19, 7.28], [8.08, 8.38, 4.16], [3.9, 7.5, 0.28], [7.63, 0.42, 1.0], [5.92, 0.03, 3.67], [9.89, 1.85, 6.21], [6.06, 4.49, 1.5], [9.91, 9.18, 6.75], [1.7, 8.05, 7.67], [0.77, 2.81, 9.87], [7.15, 5.43, 9.24], [7.72, 7.07, 6.75], [8.33, 3.01, 0.0]], "Hf": [[10.15, 10.26, 3.35], [6.65, 8.72, 8.98], [5.03, 7.24, 3.51], [8.02, 2.3, 3.54], [2.79, 9.55, 2.45], [2.07, 7.27, 4.77], [4.78, 6.39, 7.11], [2.71, 4.69, 1.96], [2.94, 1.67, 4.68], [1.91, 0.84, 7.47], [0.26, 5.12, 7.09], [0.96, 9.51, 10.21]], "Mg": [[7.99, 5.34, 3.7], [9.75, 4.54, 1.73], [5.18, 4.25, 4.29], [7.4, 0.14, 6.52], [2.49, 5.01, 9.28], [4.76, 1.68, 1.71], [3.27, 1.67, 10.05], [7.59, 3.48, 6.77], [4.27, 9.4, 7.19], [0.54, 3.71, 4.48], [8.26, 7.77, 0.98], [0.02, 7.19, 2.07], [1.48, 1.71, 1.86], [9.81, 7.17, 9.11]], "O": [[6.91, 0.89, 4.77], [9.71, 3.69, 6.21], [0.92, 3.89, 8.56], [9.29, 6.38, 7.35], [0.05, 0.32, 6.87], [3.85, 4.8, 7.87], [7.72, 1.45, 10.03], [6.38, 8.83, 3.86], [0.14, 8.8, 8.42], [3.09, 0.69, 1.25], [4.56, 8.17, 1.78], [3.57, 8.54, 4.2], [6.0, 10.5, 8.13], [4.16, 3.08, 5.51], [5.96, 8.08, 6.97], [0.92, 5.43, 1.98], [4.98, 6.01, 5.25], [10.2, 8.03, 0.31], [9.68, 1.48, 4.46], [2.2, 3.21, 0.38], [1.37, 2.23, 5.93], [3.19, 7.61, 6.71], [4.25, 0.52, 3.5], [1.15, 1.1, 9.5], [10.01, 2.98, 0.53], [6.44, 0.86, 2.21], [9.1, 9.45, 5.11], [8.77, 6.17, 1.99], [0.67, 10.34, 1.49], [7.3, 9.38, 0.26], [9.38, 3.85, 3.46], [8.96, 8.68, 2.68], [5.96, 5.14, 10.43], [6.14, 5.69, 2.82], [1.63, 0.38, 3.66], [2.04, 3.05, 3.25], [5.97, 2.84, 7.77], [4.68, 3.61, 2.29], [2.52, 9.54, 8.39], [7.81, 7.07, 9.57], [7.92, 6.87, 5.0], [3.25, 2.15, 8.18], [2.47, 8.55, 0.54], [3.28, 5.85, 0.37], [1.15, 8.29, 3.27], [8.91, 0.87, 2.15], [1.33, 6.47, 8.45], [1.24, 5.45, 5.36], [0.8, 8.2, 6.1], [7.05, 3.72, 4.67], [3.26, 6.06, 3.35], [8.36, 1.69, 7.05], [3.32, 0.29, 6.15], [8.22, 8.81, 7.41], [7.51, 3.41, 1.58], [6.74, 5.66, 7.49], [8.33, 4.17, 9.22], [4.86, 7.81, 9.31], [5.13, 1.79, 10.31]]}}, "density": {"method": "The volume that VASP's r²SCAN+rVV10 gave after the learned potential's quench.", "known_error": "It was 4% from the measured density (root mean square) in 45 oxide glasses and dense films.", "g_per_cm3": 5.45}, "thermal_conductivity": {"method": "Calculated by the harmonic theory of Allen and Feldman, in r²SCAN+rVV10 without spin, by our plane-wave PAW DFT code. That relaxed the cell's atoms again at its volume, to 0.003 eV/Å, and found its force constants by perturbation theory, at 500 eV and Γ. They were interpolated to 4×4×4 wavevectors, with the long-ranged forces of the Born charges. A mode's diffusivity sums its couplings to the others by the heat flux, and we gave that sum's delta function a Gaussian's standard deviation of 1.3 meV, which is four spacings of the lower half of the modes. The modes have Bose–Einstein statistics, and the structure is frozen at every temperature. Anharmonicity, the long free paths of sound waves, any electrons' heat and a film's interfaces are left out.", "known_error": "It usually reads low, and it failed its check on films. For about 55 bulk oxide glasses at room temperature, it gave a median 0.8 of the measured value, and 0.65 to 1.1 for eight in ten. About a quarter of those were measured as diffusivities, which we multiplied by our own heat capacities. For 19 oxide and nitride films the median was 0.8 too, but that range was 0.5 to 1.6, and it predicted the changes between one laboratory's films no better than assuming none. In–Zn and In–Ga–Zn oxides read 0.45 to 0.75, and no oxide of Hf or Zr could be checked. Other temperatures are nearly unchecked, and the cold values can be much lower still, as Si₃N₄'s was at 100 K.", "at_300_k_w_per_m_k": 0.979, "along_x_y_and_z_at_300_k_w_per_m_k": [0.945, 0.98, 1.01], "by_temperature_w_per_m_k": {"100 K": 0.421, "150 K": 0.627, "200 K": 0.783, "250 K": 0.897, "300 K": 0.979, "400 K": 1.08, "500 K": 1.14, "600 K": 1.18}}, "dielectric_response": {"method": "Perturbation theory in r²SCAN+rVV10 by our DFT code, on a shifted 2×2×2 mesh, with the ions' part from the harmonic modes at Γ. One soft mode can dominate that part in a cell.", "known_error": "These weren't themselves checked against measurements. In 356 oxide cells both constants were a median 2% above those of a method in VASP, whose static constant erred by about 25% against measured oxides. That one was 1.6 to 1.8 times too high for five of nine films with much La or Zr, and only 0.4 to 0.6 of the four highest measured constants, those of Nb₂O₅, SrTa₂O₆, LaLuO₃ and a bismuth borate.", "electronic_dielectric_constant": 3.32, "static_dielectric_constant": 12.1, "mean_born_charges_e": {"Al": 2.8, "Hf": 4.61, "Mg": 2.05, "O": -2.09}}, "run_times": ["r²SCAN+rVV10 relaxation, perturbation theory with a field and Allen–Feldman sums in our DFT code (99 atoms): 595 s on 16 vCPUs (AMD EPYC)."]}